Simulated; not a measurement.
{"material": "amorphous P₀.₅Ti₀.₅O₁.₉₃N₀.₂₁ on GaN", "family": "amorphous insulators on GaN and silicon carbide", "design": {"channel": "GaN", "host": "Ti", "guest": "P", "share": 0.5, "nitrogen": 0.1}, "what": "one cell of amorphous P₀.₅Ti₀.₅O₁.₉₃N₀.₂₁", "formula": "Ti17N7O66P17", "method": "Quenched from the melt with the learned potential PET-MAD, which also gave the vibrations, and relaxed with its cell in r²SCAN (our DFT code). The gap with vibrations is from one snapshot, so its difference from the gap at rest is noisy. A gap is at Γ. It passes over one filled level for every 20 anions, and up to as many empty ones that are spread over fewer than ten atoms. The optical permittivity is from r²SCAN in VASP.", "check_against_measurements": {"summary": "Barriers for holes were compared with 18 photoemission values from three groups, mostly of simple oxides on GaN. A change of insulator within one group's values was 0.63 eV off, against 1.03 eV for predicting no change, but among the metal oxides alone it was hardly better than predicting no change. Barriers for electrons failed the same check (1.6 eV off, no better than no change), and oxynitrides, the interface's own dipole and the other properties are unchecked.", "properties": {"barrier for holes": {"bar": "missed, with an error in a change of 0.63 eV, where 0.5 was allowed and predicting no change gives 1.03", "least_change_taken_as_resolved": "0.65 eV"}}, "failed": {"barrier for electrons": "an error in a change of 1.63 eV, against a bar of 0.50 and 1.60 for predicting no change"}}, "known_limit": "Against 12 measured cases on GaN and SiC, ten of this method's conduction edges were within about 0.8 eV, as often high as low. MgO's was about 3 eV too low, and that of an oxide of Al and Ti 1.5 eV too high. So a change in the barrier for electrons between insulators was no better than predicting none.", "caveats": ["By our own rule, a cell is partly crystallised if its cations' strongest Bragg peak is over half a perfect crystal's. Glassy ones have 0.15 to 0.4 of it, and some lie between.", "The hybrid's gaps of these glasses can miss those of real films by about 2 eV either way. Silica's is 9.9 eV against a measured 8.9 (Afanas'ev and Stesmans, 2000), and MgO's barriers on GaN are 2.3 eV for holes and 0.1 for electrons, against a measured 1.2 and 2.8 (Supardan and colleagues, 2019)."], "quench_ps": 15.0, "partly_crystallised": false, "density_g_cm3": 2.866, "optical_permittivity_zz": 3.644, "gap_ev": {"r2scan": 2.983, "hse06": 4.195, "dielectric_dependent_pbe0": 5.202, "dielectric_dependent_pbe0_with_vibrations": 5.047}, "cations": {"P": {"anions_around": 4.0, "median_bond_angstrom": 1.548}, "Ti": {"anions_around": 5.353, "median_bond_angstrom": 1.929}}, "largest_force_left_ev_angstrom": 0.049, "structure_from_learned_potential": {"lattice_angstrom": [[11.371, 0.0, 0.0], [0.0, 11.371, 0.0], [0.0, 0.0, 11.371]], "sites_fractional": [["Ti", 0.5513, 0.2589, 0.8488], ["Ti", 0.9673, 0.0589, 0.2951], ["P", 0.278, 0.14, 0.9029], ["O", 0.408, 0.453, 0.581], ["O", 0.0089, 0.7414, 0.6098], ["Ti", 0.2894, 0.5491, 0.6556], ["O", 0.8918, 0.5637, 0.0505], ["Ti", 0.8721, 0.2808, 0.8774], ["N", 0.1634, 0.4814, 0.5975], ["O", 0.8287, 0.9497, 0.2796], ["O", 0.5401, 0.8934, 0.977], ["O", 0.688, 0.5303, 0.6951], ["O", 0.1994, 0.1752, 0.0102], ["O", 0.6218, 0.5899, 0.3809], ["N", 0.5387, 0.3482, 0.2427], ["O", 0.3745, 0.5742, 0.1133], ["O", 0.5338, 0.2097, 0.0154], ["O", 0.9295, 0.8371, 0.0023], ["O", 0.7304, 0.5901, 0.8853], ["Ti", 0.0363, 0.8033, 0.4497], ["O", 0.6652, 0.2045, 0.3701], ["P", 0.6218, 0.3286, 0.3508], ["O", 0.785, 0.1523, 0.9479], ["N", 0.2043, 0.09, 0.7974], ["O", 0.3699, 0.0548, 0.9596], ["O", 0.6746, 0.9035, 0.7456], ["Ti", 0.6823, 0.7044, 0.7339], ["Ti", 0.2026, 0.7317, 0.8756], ["O", 0.0064, 0.9007, 0.7565], ["P", 0.3532, 0.3884, 0.9008], ["P", 0.2594, 0.5345, 0.0727], ["O", 0.0305, 0.6977, 0.8351], ["O", 0.2663, 0.4084, 0.0071], ["O", 0.6287, 0.7343, 0.5825], ["O", 0.6775, 0.5018, 0.1034], ["O", 0.2827, 0.6445, 0.3486], ["P", 0.7509, 0.5442, 0.3741], ["O", 0.0784, 0.1698, 0.2336], ["O", 0.728, 0.2708, 0.1224], ["Ti", 0.9196, 0.1889, 0.5685], ["P", 0.4751, 0.8267, 0.8799], ["O", 0.1625, 0.2727, 0.4977], ["O", 0.0422, 0.9445, 0.3845], ["O", 0.4053, 0.239, 0.5064], ["P", 0.4282, 0.9733, 0.3279], ["P", 0.7756, 0.59, 0.1181], ["O", 0.9408, 0.1979, 0.7626], ["P", 0.0334, 0.924, 0.0099], ["O", 0.0077, 0.0397, 0.9404], ["N", 0.6887, 0.3536, 0.8594], ["P", 0.7807, 0.8802, 0.3819], ["O", 0.3177, 0.043, 0.3594], ["O", 0.8735, 0.4399, 0.8034], ["O", 0.1608, 0.5139, 0.1643], ["O", 0.0546, 0.69, 0.3349], ["Ti", 0.5088, 0.0413, 0.0517], ["Ti", 0.5597, 0.7275, 0.4456], ["O", 0.8286, 0.5636, 0.4729], ["O", 0.9769, 0.2819, 0.9958], ["O", 0.5278, 0.2975, 0.6807], ["N", 0.8379, 0.7445, 0.772], ["O", 0.2104, 0.8056, 0.4794], ["O", 0.8696, 0.7951, 0.4333], ["Ti", 0.6548, 0.0917, 0.4969], ["O", 0.8054, 0.5971, 0.2544], ["Ti", 0.2766, 0.2101, 0.3927], ["P", 0.9717, 0.7736, 0.7337], ["N", 0.3567, 0.2548, 0.8608], ["O", 0.7368, 0.4083, 0.3417], ["O", 0.0235, 0.0763, 0.6031], ["O", 0.749, 0.7137, 0.0708], ["O", 0.537, 0.0222, 0.3859], ["Ti", 0.1446, 0.5664, 0.3156], ["O", 0.5756, 0.3717, 0.4762], ["P", 0.3199, 0.7496, 0.4299], ["P", 0.7641, 0.1465, 0.081], ["O", 0.5475, 0.7241, 0.8325], ["P", 0.4722, 0.338, 0.5658], ["N", 0.4179, 0.8331, 0.3683], ["P", 0.7424, 0.4758, 0.8075], ["O", 0.6659, 0.8147, 0.3521], ["O", 0.143, 0.8643, 0.961], ["O", 0.5812, 0.0945, 0.8211], ["O", 0.1975, 0.612, 0.9789], ["Ti", 0.8654, 0.6962, 0.9415], ["O", 0.3557, 0.7872, 0.9184], ["O", 0.7512, 0.9659, 0.4843], ["Ti", 0.5874, 0.3567, 0.0928], ["O", 0.7573, 0.171, 0.5886], ["O", 0.3206, 0.4746, 0.8044], ["O", 0.2955, 0.307, 0.2913], ["O", 0.9743, 0.3479, 0.5674], ["O", 0.4583, 0.9173, 0.7731], ["O", 0.5485, 0.0364, 0.6138], ["O", 0.2443, 0.6899, 0.7314], ["P", 0.094, 0.388, 0.5197], ["O", 0.6688, 0.0543, 0.1066], ["O", 0.0549, 0.9735, 0.1325], ["P", 0.5751, 0.9891, 0.7362], ["O", 0.0739, 0.4468, 0.3969], ["O", 0.4812, 0.4129, 0.9414], ["O", 0.3984, 0.6864, 0.5231], ["Ti", 0.0511, 0.1597, 0.0782], ["O", 0.9171, 0.1522, 0.4094], ["O", 0.4454, 0.9851, 0.1912], ["Ti", 0.0518, 0.0633, 0.7626], ["O", 0.8807, 0.1187, 0.1427]]}, "structure_after_r2scan": {"lattice_angstrom": [[11.396, -0.21, -0.178], [-0.21, 11.32, 0.132], [-0.178, 0.132, 11.21]], "sites_fractional": [["Ti", 0.5519, 0.2529, 0.8418], ["Ti", 0.9648, 0.0653, 0.3033], ["P", 0.285, 0.1385, 0.9051], ["O", 0.3982, 0.4419, 0.577], ["O", 0.0052, 0.741, 0.6101], ["Ti", 0.2963, 0.553, 0.6495], ["O", 0.8971, 0.5676, 0.0673], ["Ti", 0.8808, 0.2863, 0.876], ["N", 0.1654, 0.4927, 0.5891], ["O", 0.8255, 0.9551, 0.2825], ["O", 0.5478, 0.8886, 0.9836], ["O", 0.6825, 0.535, 0.6964], ["O", 0.2108, 0.1694, 0.0153], ["O", 0.6184, 0.5899, 0.3865], ["N", 0.5387, 0.3404, 0.2347], ["O", 0.3734, 0.582, 0.1174], ["O", 0.5419, 0.2048, 0.0123], ["O", 0.9376, 0.8375, 0.0052], ["O", 0.7343, 0.5858, 0.8913], ["Ti", 0.029, 0.8024, 0.4465], ["O", 0.6637, 0.2039, 0.3736], ["P", 0.6152, 0.3252, 0.3512], ["O", 0.7943, 0.1547, 0.9475], ["N", 0.2046, 0.0921, 0.798], ["O", 0.3753, 0.0501, 0.9563], ["O", 0.6752, 0.9008, 0.7517], ["Ti", 0.6783, 0.707, 0.7375], ["Ti", 0.2055, 0.7319, 0.8728], ["O", 0.0096, 0.9028, 0.7537], ["P", 0.3633, 0.391, 0.9027], ["P", 0.2621, 0.532, 0.0707], ["O", 0.0308, 0.6987, 0.8366], ["O", 0.2775, 0.4063, 0.0086], ["O", 0.6172, 0.7389, 0.5838], ["O", 0.6827, 0.5008, 0.1107], ["O", 0.2654, 0.6454, 0.3402], ["P", 0.7464, 0.5455, 0.3861], ["O", 0.095, 0.166, 0.2473], ["O", 0.7397, 0.2719, 0.1222], ["Ti", 0.9173, 0.1969, 0.5702], ["P", 0.4791, 0.8185, 0.8883], ["O", 0.1583, 0.2908, 0.4737], ["O", 0.0365, 0.9516, 0.3993], ["O", 0.383, 0.2288, 0.498], ["P", 0.4225, 0.9724, 0.326], ["P", 0.7799, 0.5922, 0.1281], ["O", 0.9447, 0.2033, 0.7626], ["P", 0.0445, 0.9246, 0.0134], ["O", 0.0156, 0.0421, 0.943], ["N", 0.6911, 0.3498, 0.8562], ["P", 0.7748, 0.8815, 0.3837], ["O", 0.3121, 0.0383, 0.3475], ["O", 0.8739, 0.4468, 0.8029], ["O", 0.1606, 0.5059, 0.1571], ["O", 0.0426, 0.7095, 0.3136], ["Ti", 0.5175, 0.0383, 0.0517], ["Ti", 0.5522, 0.7257, 0.4419], ["O", 0.8239, 0.5624, 0.4893], ["O", 0.9924, 0.2817, 0.9953], ["O", 0.5162, 0.2842, 0.6751], ["N", 0.8374, 0.7456, 0.774], ["O", 0.2038, 0.7998, 0.4781], ["O", 0.8607, 0.7919, 0.4324], ["Ti", 0.6546, 0.088, 0.4995], ["O", 0.8044, 0.6027, 0.2673], ["Ti", 0.2509, 0.2027, 0.3649], ["P", 0.9706, 0.7746, 0.7336], ["N", 0.3619, 0.2568, 0.8643], ["O", 0.7296, 0.4106, 0.3513], ["O", 0.0232, 0.0878, 0.6013], ["O", 0.7549, 0.7142, 0.0729], ["O", 0.531, 0.0206, 0.3911], ["Ti", 0.1223, 0.5806, 0.2948], ["O", 0.5603, 0.3629, 0.4716], ["P", 0.3091, 0.7454, 0.427], ["P", 0.7737, 0.1494, 0.0816], ["O", 0.548, 0.7168, 0.8415], ["P", 0.4543, 0.3255, 0.5581], ["N", 0.4102, 0.8303, 0.3687], ["P", 0.7421, 0.477, 0.8079], ["O", 0.6566, 0.8186, 0.3489], ["O", 0.1505, 0.8658, 0.9656], ["O", 0.5862, 0.0885, 0.8265], ["O", 0.1986, 0.6027, 0.9688], ["Ti", 0.8691, 0.6969, 0.946], ["O", 0.3599, 0.7796, 0.9291], ["O", 0.7504, 0.9631, 0.4888], ["Ti", 0.5958, 0.3525, 0.0892], ["O", 0.7578, 0.1698, 0.5951], ["O", 0.3319, 0.4779, 0.8035], ["O", 0.3013, 0.2954, 0.2674], ["O", 0.9779, 0.3543, 0.5652], ["O", 0.4602, 0.9084, 0.7767], ["O", 0.5478, 0.0328, 0.6164], ["O", 0.2486, 0.6916, 0.731], ["P", 0.093, 0.399, 0.5087], ["O", 0.679, 0.0537, 0.1089], ["O", 0.0657, 0.9745, 0.1378], ["P", 0.5762, 0.9842, 0.7407], ["O", 0.0573, 0.4663, 0.3895], ["O", 0.4922, 0.4148, 0.945], ["O", 0.3861, 0.6757, 0.5205], ["Ti", 0.0644, 0.1592, 0.0813], ["O", 0.9118, 0.1622, 0.4069], ["O", 0.4486, 0.9836, 0.1894], ["Ti", 0.0517, 0.0677, 0.763], ["O", 0.8928, 0.1231, 0.1449]]}, "run_times": ["r²SCAN and HSE06 on the channel's crystal in our DFT code (4 atoms): 11 s on 16 vCPUs (Intel Xeon).", "melt, quench and vibrations of the glass with PET-MAD, 6 runs (107 atoms): 1,979 to 2,459 s each on 4 vCPUs (AMD EPYC).", "r²SCAN relaxation of the glass in our DFT code, 6 runs (107 atoms): 301 to 857 s each on 16 vCPUs (Intel Xeon).", "levels of the glass in our DFT code, once with HSE06 and twice with dielectric-dependent PBE0, 6 runs (107 atoms): 351 to 871 s each on 16 vCPUs (Intel Xeon).", "melt and quench of the insulator on the channel with PET-MAD, 10 runs (290 atoms): 789 to 1,749 s each on 16 vCPUs (AMD EPYC, Intel Xeon).", "r²SCAN relaxation of the stack in our DFT code, 10 runs (380 atoms): 482 to 1,601 s each on 16 vCPUs (Intel Xeon)."]}